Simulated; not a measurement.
{"material": "amorphous La₆₂Si₂₃Hf₉Al₆ oxide", "nominal_atomic_percent": {"Al": 2.26, "Hf": 3.38, "La": 23.31, "O": 62.41, "Si": 8.65}, "how_its_cells_were_made": "The learned potential PET-MAD-S 1.6 cooled 6 melts of about 102 atoms (starting temperature 3400 to 4400 K) at 75 to 97 K/ps, with its pressure corrected to DFT's, to 45% of their starting temperature, and then to 300 K in a few ps. VASP, in r²SCAN+rVV10 without spin, then relaxed each glass's atoms and volume at 0 K. Springs kept the hot anions from pairing. So fast a quench leaves more disorder than a real glass has, and the composition may really crystallise or unmix.", "cell": "Number 1 of 6. One cell's values scatter about the glass's.", "atoms_in_the_cell": {"Al": 2, "Hf": 3, "La": 24, "O": 63, "Si": 9}, "structure": {"method": "A learned potential's quench, last relaxed in r²SCAN+rVV10 by our DFT code.", "cubic_cell_side_angstrom": 11.596, "positions_angstrom": {"Al": [[8.49, 8.62, 3.32], [9.94, 6.93, 9.96]], "Hf": [[1.69, 0.52, 3.19], [5.33, 7.7, 3.74], [10.56, 6.2, 4.64]], "La": [[2.2, 0.44, 11.46], [8.66, 8.25, 6.91], [7.53, 0.82, 7.93], [7.71, 4.87, 7.69], [3.96, 11.25, 8.2], [10.63, 6.66, 1.37], [5.37, 10.52, 1.5], [6.08, 10.38, 5.33], [5.53, 2.36, 11.0], [1.56, 1.6, 6.32], [0.61, 5.74, 8.07], [7.91, 9.6, 10.1], [4.97, 2.42, 4.85], [9.72, 3.81, 10.47], [10.54, 2.74, 2.65], [2.16, 5.42, 4.43], [5.0, 7.58, 7.72], [1.63, 8.36, 10.45], [1.69, 4.07, 0.63], [10.3, 10.93, 4.77], [11.19, 10.65, 8.44], [1.77, 8.88, 6.14], [2.19, 8.7, 2.59], [6.54, 5.98, 11.14]], "O": [[7.27, 4.06, 10.05], [10.4, 11.21, 0.66], [0.73, 3.58, 9.94], [11.02, 4.33, 0.96], [9.44, 1.96, 0.27], [5.43, 6.35, 2.21], [2.83, 4.28, 8.63], [3.02, 6.09, 6.82], [10.82, 1.05, 6.92], [11.27, 4.55, 3.86], [0.01, 1.27, 4.09], [9.22, 7.01, 3.28], [7.13, 7.01, 8.71], [2.95, 1.35, 4.37], [7.03, 2.95, 6.23], [1.7, 11.04, 7.05], [3.3, 3.57, 6.15], [4.28, 9.3, 9.53], [7.7, 11.28, 0.25], [8.22, 0.71, 5.48], [2.23, 1.62, 8.63], [10.79, 9.48, 6.45], [5.15, 0.63, 6.34], [2.65, 11.01, 1.85], [3.55, 8.76, 0.44], [6.14, 7.72, 5.54], [6.1, 8.63, 11.43], [4.22, 4.23, 3.37], [0.32, 8.99, 1.0], [4.47, 9.49, 3.45], [7.02, 9.99, 7.61], [0.14, 3.51, 6.99], [0.01, 6.67, 10.63], [3.34, 7.29, 4.22], [9.29, 2.87, 8.15], [5.25, 4.93, 7.56], [8.44, 9.44, 4.88], [5.72, 1.06, 9.12], [1.33, 8.03, 8.26], [2.77, 5.71, 1.88], [9.93, 5.61, 8.77], [4.44, 0.33, 11.54], [1.11, 10.33, 4.04], [6.17, 0.51, 3.38], [6.85, 8.76, 2.8], [4.07, 9.45, 6.67], [0.46, 7.08, 3.31], [8.74, 0.73, 2.41], [9.78, 8.47, 9.11], [4.76, 4.41, 0.63], [3.0, 2.73, 10.79], [9.47, 8.68, 0.23], [0.46, 6.54, 5.91], [8.95, 6.11, 11.23], [6.68, 2.15, 1.39], [7.73, 2.68, 3.73], [9.85, 9.59, 2.64], [9.6, 2.98, 5.54], [9.11, 6.11, 6.04], [1.22, 1.96, 1.69], [1.28, 10.53, 10.06], [9.11, 11.34, 9.22], [4.44, 6.88, 10.29]], "Si": [[4.34, 5.14, 2.02], [2.16, 3.0, 9.42], [4.6, 8.39, 10.85], [7.26, 1.47, 2.67], [3.7, 4.69, 7.27], [10.43, 9.64, 1.11], [9.0, 0.49, 0.74], [8.15, 2.3, 5.27], [10.38, 2.63, 6.98]]}}, "density": {"method": "The volume that VASP's r²SCAN+rVV10 gave after the learned potential's quench.", "known_error": "It was 4% from the measured density (root mean square) in 45 oxide glasses and dense films.", "g_per_cm3": 5.52}, "thermal_conductivity": {"method": "Calculated by the harmonic theory of Allen and Feldman, in r²SCAN+rVV10 without spin, by our plane-wave PAW DFT code. That relaxed the cell's atoms again at its volume, to 0.003 eV/Å, and found its force constants by perturbation theory, at 500 eV and Γ. They were interpolated to 4×4×4 wavevectors, with the long-ranged forces of the Born charges. A mode's diffusivity sums its couplings to the others by the heat flux, and we gave that sum's delta function a Gaussian's standard deviation of 0.94 meV, which is four spacings of the lower half of the modes. The modes have Bose–Einstein statistics, and the structure is frozen at every temperature. Anharmonicity, the long free paths of sound waves, any electrons' heat and a film's interfaces are left out.", "known_error": "It usually reads low, and it failed its check on films. For about 55 bulk oxide glasses at room temperature, it gave a median 0.8 of the measured value, and 0.65 to 1.1 for eight in ten. About a quarter of those were measured as diffusivities, which we multiplied by our own heat capacities. For 19 oxide and nitride films the median was 0.8 too, but that range was 0.5 to 1.6, and it predicted the changes between one laboratory's films no better than assuming none. In–Zn and In–Ga–Zn oxides read 0.45 to 0.75, and no oxide of Hf or Zr could be checked. Other temperatures are nearly unchecked, and the cold values can be much lower still, as Si₃N₄'s was at 100 K.", "at_300_k_w_per_m_k": 0.653, "along_x_y_and_z_at_300_k_w_per_m_k": [0.606, 0.648, 0.706], "by_temperature_w_per_m_k": {"100 K": 0.38, "150 K": 0.493, "200 K": 0.569, "250 K": 0.619, "300 K": 0.653, "400 K": 0.695, "500 K": 0.718, "600 K": 0.732}}, "dielectric_response": {"method": "Perturbation theory in r²SCAN+rVV10 by our DFT code, on a shifted 2×2×2 mesh, with the ions' part from the harmonic modes at Γ. One soft mode can dominate that part in a cell.", "known_error": "These weren't themselves checked against measurements. In 356 oxide cells both constants were a median 2% above those of a method in VASP, whose static constant erred by about 25% against measured oxides. That one was 1.6 to 1.8 times too high for five of nine films with much La or Zr, and only 0.4 to 0.6 of the four highest measured constants, those of Nb₂O₅, SrTa₂O₆, LaLuO₃ and a bismuth borate.", "electronic_dielectric_constant": 3.65, "static_dielectric_constant": 17.2, "mean_born_charges_e": {"Al": 2.71, "Hf": 4.24, "La": 4.02, "O": -2.27, "Si": 3.17}}, "run_times": ["r²SCAN+rVV10 relaxation, perturbation theory with a field and Allen–Feldman sums in our DFT code (101 atoms): 848 s on 16 vCPUs (AMD EPYC)."]}